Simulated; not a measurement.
{"formula": "InF2", "space_group": "C2/c", "property": "Bader charges", "method": {"name": "r²SCAN, with Bader's analysis of the density", "program": "our DFT code", "known_error": "In our tests on over 100 crystals, our DFT code's and VASP's mean charges of an element differed by 0.01 e in the median, and by about 0.3 e at most, in perchlorates, where our DFT code's match a calculation with all the electrons."}, "notes": ["Sites are numbered by element in the order of the structure's list, and are given only where an element's atoms differ by 0.05 e or more.", "A Bader charge is not an oxidation state: in a salt it's usually smaller, and in an alloy it also counts how the atoms share the space.", "Our own script averages the atoms' charges, and gives any maximum of the density on a bond between two like atoms of a non-metal or metalloid to those atoms.", "The remaining notes are on the crystal's structure and ground state.", "The gap of a halide in r²SCAN is typically 25 to 35% too narrow, by our tests."], "values": {"mean_charges_e": {"In": 1.57, "F": -0.79}, "charges_of_unlike_sites_e": {"In1": 2.21, "In2": 0.94}, "mean_basin_volumes_Å3": {"In": 19.4, "F": 15.0}}, "structure": {"cell": {"a": 13.382, "b": 5.287, "c": 5.829, "beta": 106.36}, "sites": [["In", "4c", 0.25, 0.25, 0], ["In", "4e", 0, 0.2457, 0.25], ["F", "8f", 0.1045, 0.405, 0.9522], ["F", "8f", 0.2037, 0.0633, 0.6682]], "relaxed_in": "r²SCAN", "starting_structure": "a calculated one from the Alexandria database"}, "ground_state": {"method": "r²SCAN", "program": "our DFT code", "energy_above_hull_meV_per_atom": 0, "magnetic_order": "none"}, "run_times": {"this_property": ["Our DFT code, r²SCAN single point with Bader charges (12 atoms, 243 k-points): 22 s on 4 vCPUs (AMD EPYC)."]}}